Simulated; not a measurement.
{"formula": "Ca2Pd4Ga3", "space_group": "Cmce", "property": "Bader charges", "method": {"name": "r²SCAN, with Bader's analysis of the density", "program": "our DFT code", "known_error": "In our tests on over 100 crystals, our DFT code's and VASP's mean charges of an element differed by 0.01 e in the median, and by about 0.3 e at most, in perchlorates, where our DFT code's match a calculation with all the electrons."}, "notes": ["Sites are numbered by element in the order of the structure's list, and are given only where an element's atoms differ by 0.05 e or more.", "A Bader charge is not an oxidation state: in a salt it's usually smaller, and in an alloy it also counts how the atoms share the space.", "Our own script averages the atoms' charges, and gives any maximum of the density on a bond between two like atoms of a non-metal or metalloid to those atoms.", "Electrons between the atoms, as in an electride, count as an atom's unless the density has a maximum there."], "values": {"mean_charges_e": {"Ca": 1.39, "Pd": -0.84, "Ga": 0.2}, "charges_of_unlike_sites_e": {"Pd1": -0.81, "Pd2": -0.88, "Ga1": 0.13, "Ga2": 0.23}, "mean_basin_volumes_Å3": {"Ca": 13.2, "Pd": 21.8, "Ga": 15.8}}, "structure": {"cell": {"a": 5.633, "b": 15.153, "c": 7.559}, "sites": [["Ca", "8f", 0, 0.1073, 0.4141], ["Pd", "8e", 0.25, 0.4363, 0.25], ["Pd", "8f", 0, 0.1816, 0.0178], ["Ga", "4a", 0, 0, 0], ["Ga", "8e", 0.25, 0.2688, 0.25]], "relaxed_in": "r²SCAN", "starting_structure": "a calculated one from the Open Quantum Materials Database"}, "ground_state": {"method": "r²SCAN", "program": "our DFT code", "energy_above_hull_meV_per_atom": 5, "magnetic_order": "none"}, "run_times": {"this_property": ["Our DFT code, r²SCAN single point with Bader charges (18 atoms, 320 k-points): 14 s on 16 vCPUs (AMD EPYC)."]}}